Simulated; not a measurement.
{"formula": "La6ZnSb2", "space_group": "P-62m", "property": "Bader charges", "method": {"name": "r²SCAN+rVV10, with Bader's analysis of the density", "program": "our DFT code", "known_error": "In our tests on over 100 crystals, our DFT code's and VASP's mean charges of an element differed by 0.01 e in the median, and by about 0.3 e at most, in perchlorates, where our DFT code's match a calculation with all the electrons."}, "notes": ["Sites are numbered by element in the order of the structure's list, and are given only where an element's atoms differ by 0.05 e or more.", "A Bader charge is not an oxidation state: in a salt it's usually smaller, and in an alloy it also counts how the atoms share the space.", "Our own script averages the atoms' charges, and gives any maximum of the density on a bond between two like atoms of a non-metal or metalloid to those atoms.", "Electrons between the atoms, as in an electride, count as an atom's unless the density has a maximum there.", "The values leave out spin–orbit coupling.", "The remaining notes are on the crystal's structure and ground state.", "r²SCAN+rVV10 can give a metal moments that are too large, or that the real one lacks, and can choose the wrong order."], "values": {"mean_charges_e": {"La": 0.9, "Zn": -1.69, "Sb": -1.84}, "charges_of_unlike_sites_e": {"La1": 0.99, "La2": 0.8}, "mean_basin_volumes_Å3": {"La": 29.7, "Zn": 30.8, "Sb": 41.9}}, "structure": {"cell": {"a": 8.646, "c": 4.518}, "sites": [["La", "3f", 0.4191, 0, 0], ["La", "3g", 0.758, 0, 0.5], ["Zn", "1a", 0, 0, 0], ["Sb", "2d", "1/3", "2/3", 0.5]], "relaxed_in": "r²SCAN+rVV10", "starting_structure": "a calculated one from the Alexandria database"}, "ground_state": {"method": "r²SCAN+rVV10", "program": "our DFT code", "energy_above_hull_meV_per_atom": 25, "magnetic_order": "ferromagnetic"}, "run_times": {"this_property": ["Our DFT code, r²SCAN+rVV10 single point with Bader charges, 2 runs (9 atoms, 432 k-points, spin-polarised): 58 s to 2.2 min each on 16 vCPUs (AMD EPYC)."]}}